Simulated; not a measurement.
{"formula": "CsSnCl3", "space_group": "Pm-3m", "property": "an insulator's quasiparticle gap, as photoemission measures it", "method": {"name": "G₀W₀, starting from the crystal as relaxed in r²SCAN+rVV10", "program": "dft", "settings": {"start": "PBE"}, "as_run": ["G₀W₀ from PBE, by the DFT code, on the structure that r²SCAN+rVV10 relaxed in the DFT code, with the screening's full dependence on frequency and without spin–orbit coupling or phonons."], "by_quantity": ["band gap, least direct gap: G₀W₀ from PBE"], "in_general": "One step of many-body perturbation theory corrects a starting functional's band edges for screened exchange and correlation. Excitons, phonons and spin–orbit coupling, which usually lower absorption edges, are left out. Started from r²SCAN it averaged 0.1 eV above 24 simple solids' measured gaps, and started from HSE06 0.3, scattering by 0.2. From r²SCAN, shallow filled d levels left gaps too narrow, by 1.4 eV in CuCl and 0.5 in ZnO, probably partly because our basis is incomplete. The DFT code calculates the quasiparticle levels. Our own scripts extrapolate them in plane waves and k-points, interpolate the corrections onto the crystal's denser bands, and for heavy atoms may estimate spin–orbit coupling from its effect in r²SCAN.", "caveats": ["One step of GW depends on its start. From PBE it usually leaves gaps too narrow, most with shallow filled d levels, or where it more than doubles PBE's gap."]}, "notes": ["G₀W₀ from PBE, by the DFT code, on the structure that r²SCAN+rVV10 relaxed in the DFT code, with the screening's full dependence on frequency and without spin–orbit coupling or phonons."], "values": {"band_gap_by_G₀W₀_from_PBE_in_eV": 1.7, "least_direct_gap_by_G₀W₀_from_PBE_in_eV": 1.7, "excess_of_the_least_direct_gap_over_the_band_gap_by_G₀W₀_from_PBE_in_eV": 0}, "structure": {"cell": {"a": 5.521}, "sites": [["Cs", "1a", 0, 0, 0], ["Sn", "1b", 0.5, 0.5, 0.5], ["Cl", "3c", 0, 0.5, 0.5]], "relaxed_in": "r²SCAN+rVV10", "starting_structure": "a calculated one from the Materials Project"}, "notes_on_the_results": {"notes": ["Band gap by G₀W₀: 1.70 eV, direct, at R.", "In PBE, G₀W₀'s two edge states lie 0.68 eV apart. With bare exact exchange in place of PBE's exchange and correlation they would lie 4.8 eV apart, so screening takes back 3.1 eV. The quasiparticles' weights Z are 0.74 at the top and 0.76 at the bottom.", "Convergence: 256 k-points, with the screening and the empty bands cut off at 100 eV, give an unconverged 1.31 eV. Extrapolating the mesh, from 128 and 256 points, changes that by +0.06 eV. Extrapolating the basis, by runs with harder PAW files and cutoffs of up to 400 eV on a coarser mesh, and by a remainder that is fitted to higher cutoffs in small cells, changes it by +0.33 eV. The numerical error is about ±0.08 eV, mostly from the basis.", "Spin–orbit coupling narrows r²SCAN's gap by 0.35 eV."], "on_the_method": {"caveats": ["The numerical error is about ±0.08 eV, mostly from the basis."], "uncertainty_of_the_calculation": {"band gap": "0.08 eV"}}}, "run_times": {"this_calculation": ["G₀W₀@PBE quasiparticle energies with their ground state, 6 runs (5 atoms): from 13 s (2 k-points, 404 bands, 100 eV screening cutoff) to 5.8 min (128 k-points, 404 bands, 100 eV screening cutoff) on 4 vCPUs (Intel Xeon), summing to 15 min.", "G₀W₀@PBE quasiparticle energies with their ground state, 2 runs (5 atoms): 5.2 min (256 k-points, 404 bands, 100 eV screening cutoff) and 10 min (2 k-points, 3,083 bands, 400 eV screening cutoff) on 16 vCPUs (Intel Xeon).", "r²SCAN+rVV10 single point with band energies, 2 runs (5 atoms, 128 k-points): 8 s (bands at 16 k-points) and 8 s (bands at 9 k-points) on 4 vCPUs (Intel Xeon).", "r²SCAN single point, 2 runs (5 atoms): 5 s (256 k-points) and 6 s (54 k-points) on 4 vCPUs (AMD EPYC).", "r²SCAN single point with band energies, 2 runs (5 atoms, 128 k-points): 6 s (bands at 48 k-points) and 6 s (bands at 2 k-points) on 4 vCPUs (AMD EPYC).", "r²SCAN+SOC single point with band energies (5 atoms, 5×5×5 k-mesh, with a search for the band edges over many further k-points): 10 s on 16 vCPUs (Intel Xeon).", "Together these used 5.2 vCPU-hours."]}}